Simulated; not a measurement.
{"formula": "Rh3IrCu", "space_group": "P-1", "property": "electric field gradients and quadrupole couplings", "method": {"name": "r²SCAN", "program": "dft", "known_error": "These runs use's own PAW data, which differ from the ground state's."}, "notes": ["The gradients are for atoms at rest. Vzz is the tensor's principal value of largest size. A coupling is the size of eQVzz/h, for the isotope's tabulated quadrupole moment Q (Stone, IAEA, INDC(NDS)-0833, 2021). A site's number counts its element's sites in the structure's order.", "Spin–orbit coupling is left out, which can move the gradients at and beside Ir. In our tests it moved some heavy elements' by next to nothing, and Bi's in Bi₂Se₃ by over half."], "caution": "Some of these results are doubtful; see the notes after them.", "structure": {"cell": {"a": 4.618, "b": 5.345, "c": 5.982, "alpha": 103.05, "beta": 97.22, "gamma": 106.76}, "sites": [["Rh", "2i", 0.0021, 0.2533, 0.003], ["Rh", "2i", 0.2012, 0.6469, 0.3987], ["Rh", "2i", 0.399, 0.0457, 0.7972], ["Ir", "2i", 0.1915, 0.1439, 0.3975], ["Cu", "2i", 0.4029, 0.5484, 0.8019]], "relaxed_in": "r²SCAN", "starting_structure": "a calculated one from the Alexandria database"}, "values": {"sites": {"Rh1": {"Vzz_1e21_V_per_m2": -2.77, "asymmetry": 0.17}, "Rh2": {"Vzz_1e21_V_per_m2": 1.05, "asymmetry": 0.33}, "Rh3": {"Vzz_1e21_V_per_m2": 3.75, "asymmetry": 0.89}, "Ir": {"Vzz_1e21_V_per_m2": 6.81, "asymmetry": 0.32, "Vzz_axis": "along its bonds to Cu and Ir", "isotope": "191Ir", "quadrupole_coupling_size_MHz": 134, "highest_NQR_line_MHz": 68.3}, "Cu": {"Vzz_1e21_V_per_m2": -0.64, "asymmetry": 0.26, "isotope": "63Cu", "quadrupole_coupling_size_MHz": 3.41, "highest_NQR_line_MHz": 1.72}}}, "ground_state": {"method": "r²SCAN", "program": "dft", "energy_above_hull_meV_per_atom": 47, "magnetic_order": "none"}, "notes_on_the_results": {"notes": ["By Löwdin's projections in the DFT code, Ir's d orbitals hold 7.84 electrons, and dxy + dx²−y² − (dxz + dyz)/2 − dz² is +0.10, with z along the axis of Vzz. These counts move charge from anions to cations, so they compare only between sites with like neighbours, and to about 0.03 electron. A positive imbalance makes Vzz more positive, but uneven p orbitals, which aren't counted, often outweigh it.", "The gradient at Ir is less sure than the known error says.", "At Rh1, Rh2, Rh3 and Cu, a coarser mesh of k-points may change the gradient by up to a quarter, or by 0.04 × 10²¹ V/m² where it is small.", "Where the asymmetry is near 1, Vzz's sign and axis say little."]}, "run_times": {"this_property": ["r²SCAN single point with electric field gradients (10 atoms, 3,240 k-points): 96 s on 16 vCPUs (Intel Xeon).", "r²SCAN single point with electric field gradients on a coarser k-mesh as a check (10 atoms, 1,512 k-points): 72 s on 16 vCPUs (Intel Xeon).", "r²SCAN single point (10 atoms, 693 k-points): 25 s on 16 vCPUs (AMD EPYC).", "Together these used 51 vCPU-minutes."]}}